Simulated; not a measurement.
{"series": "A molecule breaks one of a surface atom's bonds (the etchant: F₂; the proton's relay: none; the surface: Si(100)-(2×1), with one F on each dimer atom; the site: 1; the atom's end groups: F; the atom's bonds to the solid: 3; the reacting element: Sn; the kind of bond: one to the solid)", "what_changes": "the bond", "about": "These values are gathered from the members' own records, and the series may have further members that aren't given here. A pair of members is compared in the methods that have both. The methods disagree on it if two put it in opposite orders, each by more than any stated margin, and it's otherwise too close to tell if one is within that margin. Signs are counted likewise. A percentage is null where the mean size is within the margin. Agreement between methods doesn't show that they're right.", "quantities": [{"quantity": "the reaction energy, in eV", "methods_and_checks": ["Plane-wave PAW DFT on slabs in VASP 6.6.1, with no zero-point terms. A learned potential proposed the structures, r²SCAN+rVV10 converged them, and any other method is a single point on those. Where 17 saddles from the same search were set against experiments, mostly for small molecules on silicon and metals, r²SCAN+rVV10's energy from the gas was off by 0.38 eV on average (70% of their mean size), and too low in 16. Against seven measured activation energies of eliminations from silanes, halodisilanes and germanes in the gas, r²SCAN+rVV10 with zero-point terms was off by 0.18 eV on average (8%), and missed our mark on the changes between like reactions (0.28 eV off, or about 100% of their mean size). On those molecules ωB97M-V (7%) and CCSD(T) (5%) met our marks. The highest step of one atom's removal didn't predict the measured activation energies of eight whole etches of Si and SiO₂, and missed our mark. Three of those, all by halogens or their atoms, had a stage for which no path to a stable product was found, and the other five were off by 0.8 eV on average (about 80%). These checks, and any counts of repeated searches, are from calculations in our DFT code, another code. The quickest 26 of 28 steps that were searched afresh in both codes had the same sort of outcome, though in one a search found only a part of the path. Their r²SCAN+rVV10 barriers and other energies differed by a mean 0.018 eV (under 2%), and by at most 0.05 eV but for two reaction energies (0.13 and 0.28 eV), whose searches probably found different products. The other 2 weren't compared. RPBE has no dispersion term, so can put a state that dispersion binds, as it does a large adsorbed molecule, far too high. The methods' agreement is therefore also counted without it."], "members": [{"member": "to *Si (a back bond)", "note": "Its own record lists a doubt. A search for the etchant's first reaction there has a record of its own.", "r²SCAN+rVV10": -6.51, "HSE06-D3(BJ)": -6.1, "rev-vdW-DF2": -6.13, "RPBE": -5.49}, {"member": "to *SiF (a dimer bond)", "note": "Its own record lists a doubt. A search for the etchant's first reaction there has a record of its own.", "r²SCAN+rVV10": -7.66, "HSE06-D3(BJ)": -7.32, "rev-vdW-DF2": -7.19, "RPBE": -6.46}], "agreement": {"margin": 0.03, "all methods but RPBE": {"on_each_member's_sign": {"agree": 2, "disagree": 0}, "on_each_pair's_order": {"agree": 1, "disagree": 0}}, "all methods": {"on_each_member's_sign": {"agree": 2, "disagree": 0}, "on_each_pair's_order": {"agree": 1, "disagree": 0}}, "HSE06-D3(BJ) against r²SCAN+rVV10": {"on_each_member's_sign": {"agree": 2, "disagree": 0}, "on_each_pair's_order": {"agree": 1, "disagree": 0}, "mean_difference": 0.375, "mean_absolute_difference_as_percent_of_the_mean_size": 5.3, "mean_absolute_difference_in_changes_between_members_as_percent_of_their_mean_size": 6.1}, "rev-vdW-DF2 against r²SCAN+rVV10": {"on_each_member's_sign": {"agree": 2, "disagree": 0}, "on_each_pair's_order": {"agree": 1, "disagree": 0}, "mean_difference": 0.425, "mean_absolute_difference_as_percent_of_the_mean_size": 6.0, "mean_absolute_difference_in_changes_between_members_as_percent_of_their_mean_size": 7.8}, "RPBE against r²SCAN+rVV10": {"on_each_member's_sign": {"agree": 2, "disagree": 0}, "on_each_pair's_order": {"agree": 1, "disagree": 0}, "mean_difference": 1.11, "mean_absolute_difference_as_percent_of_the_mean_size": 15.7, "mean_absolute_difference_in_changes_between_members_as_percent_of_their_mean_size": 15.7}}}]}